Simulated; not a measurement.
{"formula": "NbON", "space_group": "C2/m", "property": "electric field gradients and quadrupole couplings", "method": {"name": "r²SCAN", "program": "dft", "known_error": "In our tests on 74 crystals, 83 quadrupole couplings of various elements lay typically 10% from the measured ones, and within 25% four times in five, though small ones can be far off."}, "notes": ["The gradients are for atoms at rest. Vzz is the tensor's principal value of largest size. A coupling is the size of eQVzz/h, for the isotope's tabulated quadrupole moment Q (Stone, IAEA, INDC(NDS)-0833, 2021). A site's number counts its element's sites in the structure's order.", "The remaining notes are on the crystal's structure and ground state.", "The gap in r²SCAN is typically 20 to 30% too narrow, by our tests."], "structure": {"cell": {"a": 13.064, "b": 3.852, "c": 6.778, "beta": 107.85}, "sites": [["Nb", "4i", 0.1041, 0, 0.216], ["Nb", "4i", 0.1863, 0, 0.8095], ["O", "4i", 0.1414, 0, 0.5084], ["O", "4i", 0.3665, 0, 0.7907], ["N", "4i", 0.053, 0, 0.8611], ["N", "4i", 0.2583, 0, 0.1464]], "relaxed_in": "r²SCAN", "starting_structure": "a calculated one from the Materials Project"}, "values": {"sites": {"Nb1": {"Vzz_1e21_V_per_m2": 3.63, "asymmetry": 0.7, "Vzz_axis": "at 29° to its shortest bond (to O)", "isotope": "93Nb", "quadrupole_coupling_size_MHz": 28.1, "highest_NQR_line_MHz": 4.49}, "Nb2": {"Vzz_1e21_V_per_m2": 5.95, "asymmetry": 0.1, "Vzz_axis": "at 24° to its shortest bond (to N)", "isotope": "93Nb", "quadrupole_coupling_size_MHz": 46.0, "highest_NQR_line_MHz": 7.67}, "O1": {"Vzz_1e21_V_per_m2": 0.93, "asymmetry": 0.64, "isotope": "17O", "quadrupole_coupling_size_MHz": 0.575, "highest_NQR_line_MHz": 0.161}, "O2": {"Vzz_1e21_V_per_m2": 2.44, "asymmetry": 0.78, "isotope": "17O", "quadrupole_coupling_size_MHz": 1.51, "highest_NQR_line_MHz": 0.414}, "N1": {"Vzz_1e21_V_per_m2": -1.83, "asymmetry": 0.6, "isotope": "14N", "quadrupole_coupling_size_MHz": 0.902, "highest_NQR_line_MHz": 0.813}, "N2": {"Vzz_1e21_V_per_m2": -0.72, "asymmetry": 0.14, "isotope": "14N", "quadrupole_coupling_size_MHz": 0.354, "highest_NQR_line_MHz": 0.279}}}, "ground_state": {"method": "r²SCAN", "program": "dft", "energy_above_hull_meV_per_atom": 58, "magnetic_order": "none"}, "notes_on_the_results": {"notes": ["By Löwdin's projections, Nb1's d orbitals hold 3.11 electrons, and dxy + dx²−y² − (dxz + dyz)/2 − dz² is +0.01, with z along the axis of Vzz; Nb2's d orbitals hold 3.25 electrons, and dxy + dx²−y² − (dxz + dyz)/2 − dz² is −0.07, with z along the axis of Vzz. These counts move charge from anions to cations, so they compare only between sites with like neighbours, and to about 0.03 electron. A positive imbalance makes Vzz more positive, but uneven p orbitals, which aren't counted, often outweigh it.", "The remaining notes are on the crystal's structure and ground state.", "The crystal lies 58 meV per atom above another structure of this formula, a measured one (COD 1525453) in space group P2_1/c."]}, "run_times": {"this_property": ["r²SCAN single point with electric field gradients (12 atoms, 240 k-points): 17 s on 4 vCPUs (Intel Xeon).", "r²SCAN single point (12 atoms, 240 k-points): 23 s on 4 vCPUs (Intel Xeon).", "Together these used 2.7 vCPU-minutes."]}}